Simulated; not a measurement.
{"formula": "ScMnGe", "space_group": "Pnma", "property": "Bader charges", "method": {"name": "r²SCAN, with Bader's analysis of the density", "program": "our DFT code", "known_error": "In our tests on over 100 crystals, our DFT code's and VASP's mean charges of an element differed by 0.01 e in the median, and by about 0.3 e at most, in perchlorates, where our DFT code's match a calculation with all the electrons."}, "notes": ["A Bader charge is not an oxidation state: in a salt it's usually smaller, and in an alloy it also counts how the atoms share the space.", "Our own script averages the atoms' charges, and gives any maximum of the density on a bond between two like atoms of a non-metal or metalloid to those atoms.", "Electrons between the atoms, as in an electride, count as an atom's unless the density has a maximum there.", "The remaining notes are on the crystal's structure and ground state.", "r²SCAN can give a metal moments that are too large, or that the real one lacks, and can choose the wrong order.", "r²SCAN's large moments on Mn made several metals' volumes over 5% too large in our tests."], "caution": "The crystal's structure or ground state is in some doubt; see the notes after the results.", "values": {"mean_charges_e": {"Sc": 1.52, "Mn": 0.19, "Ge": -1.7}, "mean_basin_volumes_Å3": {"Sc": 11.7, "Mn": 15.6, "Ge": 25.0}}, "structure": {"cell": {"a": 6.731, "b": 3.939, "c": 7.877}, "sites": [["Sc", "4c", 0.0336, 0.25, 0.1785], ["Mn", "4c", 0.1364, 0.25, 0.5593], ["Ge", "4c", 0.2584, 0.25, 0.872]], "relaxed_in": "r²SCAN", "starting_structure": "a calculated one from the Open Quantum Materials Database"}, "ground_state": {"method": "r²SCAN", "program": "our DFT code", "energy_above_hull_meV_per_atom": 0, "magnetic_order": "antiferromagnetic"}, "notes_on_the_results": {"notes": ["The remaining notes are on the crystal's structure and ground state.", "In its magnetic order, a distortion strains the crystal by up to 0.8% and shifts atoms by up to 0.03 Å, which is averaged out in the structure that is given."]}, "run_times": {"this_property": ["Our DFT code, r²SCAN single point with Bader charges (24 atoms, 210 k-points, spin-polarised): 98 s on 16 vCPUs (Intel Xeon)."]}}